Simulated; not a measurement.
{"property": "XPS core-level shifts at a defect", "host": "bixbyite In₂O₃", "formula": "In2O3", "space_group": "Ia-3", "defect": "W on a site of In next to an interstitial O", "symbol": "W_In–O_i(+1)", "charge": 1, "series": ["Core-level shifts of W in bixbyite In₂O₃", "Core-level shifts of the host's atoms around a guest on a site of In next to an interstitial O in bixbyite In₂O₃"], "method": "Every value is calculated by DFT, and not measured, in the plane-wave PAW program VASP 6.6.1. The cell has 160 sites, on a lattice from r²SCAN in our DFT code, with one mean-value k-point, a cutoff of 410 eV and the PAW files In_d, O and W_sv. The start is the lowest state of this charge in an earlier search of many sites, shapes and spins, in r²SCAN and HSE06. Its relaxation is in the meta-GGA r²SCAN, as a closed shell. That state's bonds, charges and core levels are used to choose at most three atoms, within 5.5 Å of the defect. On that structure, r²SCAN, the screened hybrid HSE06 and the GGA PBEsol give each one's binding energy as the difference of two total energies (ΔSCF), without and with a whole core hole. Its electron leaves the cell, the valence electrons relax, and the atoms and the other core electrons are held. The hole has no spin, and there is no spin–orbit coupling. Such an energy holds a constant of the PAW file, so only its shift is given, from a reference in the same supercell. Our own code aligns each cell with the perfect one by its far atoms' core levels, and takes out the potential of a charged defect's images, as Kumagai and Oba's point charges (Phys. Rev. B 89, 195205) in the crystal's calculated static permittivity. Bader charges are from critic2, with the smooth valence density summed in the whole density's basins, so they can differ from all-electron ones. The warm-ups start from neutral atoms' density, which in a charged cell draws a harmless warning from VASP's mixer (BRMIX).", "definitions": "A positive shift is to a higher binding energy. It's that between two peaks of one sample, with one Fermi level, in the limit of few defects. A defect that moves the Fermi level also moves all the peaks together, which isn't counted. A charged defect's own potential is counted, with no screening by free carriers or by a nearby defect of the other sign. The initial-state part is from the Kohn–Sham core level in the ground state, and the screening part is the rest, which is negative where the electrons screen the hole better than at the reference. The final state is the one that an SCF with a closed shell reached, and there are no satellites, widths or intensities. Few atoms lie beside a dilute defect, so a shift doesn't show that its peak could be seen. A small v is a vacancy.", "lab_check": "This method missed its lab check, whose mark was a mean miss of 25%. On 36 shifts of a host's atom with one or two known bonds changed, r²SCAN's mean miss was 0.63 eV, or 56% of the measured shifts' mean size (59% in HSE06 and 52% in PBEsol). Of the 34 that were measured at 0.3 eV or more, it gave 33 the right sign and 1 almost no shift, but it gave the smaller shift of Si–H in silicon the wrong sign. All are lines of O, C, Si, Ge or As, so no metal's line was checked, and none was measured at a lone defect in a bulk crystal. They are of the same bond at a surface, at an interface or in a film, where its strain, screening and charge differ. Our shift was too large in 13 of the 14 where our defect was charged (mostly O–H), and too small in 15 of the 22 where it was neutral. On 6 shifts between two forms of a guest, mostly in heavily doped or implanted samples, r²SCAN's mean miss was 2.55 eV (89%), with every sign right. Most of that miss is from two shifts in SiO₂ between forms of opposite charge, which it made about 2.5 times too large.", "known_error": "In our tests in r²SCAN, a cell about twice as large moved 35 shifts at 16 charged defects by a mean 0.02 eV (1.5% of their mean size) and at most 0.08, and 12 shifts at 6 neutral ones by a mean 0.04 eV (6%) and at most 0.15, at a deep defect in silicon. A cutoff of 600 eV with harder PAW files for the light elements moved 20 shifts by a mean 0.01 eV (0.7%). Like atoms' core levels in the perfect cells differ by up to 0.04 eV, and mostly by under 0.01, so a shift of under 0.1 eV means little. Searching 61 defects again, with three times the random moves, found a lower state at 7 of their 183 stable charges (4%).", "lines": [{"line": "W 4f", "atom": "W2", "which": "the defect's own W", "neighbours_in_r²SCAN": "7 O at 1.84 to 2.30 Å", "Bader_charge_in_r²SCAN_e": 3.02, "against": "the line of W_In(+3) in the same crystal", "shift_eV": {"r²SCAN": -0.89, "HSE06": -0.94, "PBEsol": -0.81}, "agreement_between_methods": "The three methods agree on the sign. They span 0.13 eV, or 15% of their mean size.", "parts_in_r²SCAN_eV": {"initial_state": -0.86, "screening": -0.03}, "alignment_and_images_included_in_r²SCAN_eV": -0.53, "reference_sites_in_r²SCAN": [{"neighbours": "6 O at 1.88 to 2.11 Å", "Bader_charge_e": 3.01}]}, {"line": "O 1s", "atom": "O1", "which": "part of the defect itself, on no site of O's own or sharing one", "neighbours_in_r²SCAN": "1 W at 1.84 Å, 2 In at 2.20 to 2.32 Å and 2 O at 2.32 to 2.39 Å", "Bader_charge_in_r²SCAN_e": -1.09, "against": "the line of O in the perfect crystal", "shift_eV": {"r²SCAN": 0.31, "HSE06": 0.36, "PBEsol": 0.29}, "agreement_between_methods": "The three methods agree on the sign. They span 0.07 eV, or 22% of their mean size.", "parts_in_r²SCAN_eV": {"initial_state": 0.45, "screening": -0.14}, "alignment_and_images_included_in_r²SCAN_eV": 0.31, "reference_sites_in_r²SCAN": [{"neighbours": "4 In at 2.13 to 2.23 Å", "Bader_charge_e": -1.29}]}, {"line": "O 1s", "atom": "O4", "which": "of the O at and around the defect, the one with the largest initial-state shift, which is on or near a site of its own, 1.9 Å from the nearest part of the defect", "neighbours_in_r²SCAN": "1 W at 1.93 Å and 3 In at 2.27 to 2.40 Å", "Bader_charge_in_r²SCAN_e": -1.22, "against": "the line of O in the perfect crystal", "shift_eV": {"r²SCAN": 0.99, "HSE06": 1.02, "PBEsol": 0.89}, "agreement_between_methods": "The three methods agree on the sign. They span 0.13 eV, or 13% of their mean size.", "parts_in_r²SCAN_eV": {"initial_state": 1.07, "screening": -0.08}, "alignment_and_images_included_in_r²SCAN_eV": 0.3, "reference_sites_in_r²SCAN": [{"neighbours": "4 In at 2.13 to 2.23 Å", "Bader_charge_e": -1.29}]}], "structure_in_r²SCAN": {"shape": "One O lies between the sites, with 1 W at 1.84 Å, 2 In at 2.20 to 2.32 Å and 5 O at 2.32 to 2.79 Å. One W lies on a 6-fold site of In, with 7 O at 1.84 to 2.30 Å. Those two atoms are 1.84 Å apart. Of the host's other atoms, these have drawn apart: In–O from 2.21 to 3.06 Å. The site of In that holds W is of kind 2 of 2, which has 6 O at 2.13 to 2.23 Å in the perfect crystal.", "largest_force_eV_per_Å": 0.03, "nearest_and_most_shifted_atoms": {"columns": "atom, x, y and z (Å from the defect's middle), Bader charge (e), and initial-state shift (eV; In 3d, O 1s and W 4f) from its own site in the perfect crystal, or for one of the defect's own atoms from its reference", "rows": ["O1 0.701 0.265 -0.531 -1.09 +0.45", "W2 -0.701 -0.265 0.531 +3.02 -0.86", "O3 -0.468 -1.822 -0.518 -1.17 +0.45", "O4 -1.855 0.567 -0.775 -1.22 +1.07", "O5 0.325 1.204 1.557 -1.22 +0.56", "O6 0.432 -1.404 1.831 -1.26 +0.79", "O7 -2.120 0.719 1.764 -1.25 +0.74", "In8 1.734 -0.602 -2.263 +1.95 +0.19", "O9 -2.181 -1.810 1.385 -1.25 +0.35", "In10 1.964 2.060 0.232 +1.97 +0.32", "O11 2.995 0.838 -1.364 -1.27 -0.09", "O12 0.550 0.866 -3.252 -1.27 +0.31", "O13 0.438 3.128 -0.790 -1.27 +0.32", "In14 -0.847 2.176 -2.242 +1.94 +0.57", "O15 2.736 -1.920 -0.821 -1.27 +0.46", "O16 3.152 0.719 1.497 -1.28 +0.39", "In17 1.280 -2.956 0.296 +1.94 +0.50", "In18 -3.103 2.175 0.339 +1.93 +0.59", "O19 0.465 -1.912 -3.497 -1.28 +0.51"]}, "references": {"W_In(+3)": "One W lies on a 6-fold site of In, with 6 O at 1.88 to 2.11 Å. The site of In that holds W is of kind 2 of 2, which has 6 O at 2.13 to 2.23 Å in the perfect crystal."}, "primitive_cell_Å": ["5.0785 5.0785 5.0785", "5.0785 -5.0785 -5.0785", "-5.0785 5.0785 -5.0785"], "supercell_matrix": [[-1, 1, 0], [-1, -1, -2], [-1, -2, -1]], "nearest_image_Å": 14.4}, "run_times": ["r²SCAN relaxation in VASP, with core levels and a triplet's single point, 2 runs (160 to 161 atoms): 1,685 to 1,832 s each on 16 vCPUs (AMD EPYC).", "r²SCAN relaxation of the perfect cell in VASP, with core levels and Bader charges (160 atoms): 545 s on 16 vCPUs (AMD EPYC).", "r²SCAN single point in VASP, and its Bader charges in critic2, 3 runs (160 to 161 atoms): 363 to 1,185 s each on 16 vCPUs (AMD EPYC).", "r²SCAN single points without a core hole and with each, in VASP, from a semilocal warm-up, 3 runs (160 to 161 atoms): 1,353 to 1,691 s each on 16 vCPUs (AMD EPYC).", "HSE06 single point without a core hole, in VASP, from a semilocal warm-up, 3 runs (160 to 161 atoms): 1,614 to 2,297 s each on 16 vCPUs (AMD EPYC, Intel Xeon).", "HSE06 single point with a core hole, in VASP, from a semilocal warm-up, 5 runs (160 to 161 atoms): 2,369 to 3,463 s each on 16 vCPUs (AMD EPYC, Intel Xeon).", "PBEsol single points without a core hole and with each, in VASP, from a semilocal warm-up, 3 runs (160 to 161 atoms): 446 to 1,103 s each on 16 vCPUs (AMD EPYC, Intel Xeon).", "PBEsol single point without a core hole, in VASP, from a semilocal warm-up (160 atoms): 215 s on 16 vCPUs (AMD EPYC)."]}